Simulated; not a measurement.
{"formula": "Cs2K3NpO6", "space_group": "C2/m", "property": "effective masses", "method": {"name": "r²SCAN without spin–orbit coupling or phonons, as the bare bands' conductivity masses, averaged over each edge's carriers at 300 K", "program": "The DFT code and BoltzTraP2 26.3.1"}, "notes": ["A carrier's mass is the harmonic mean over directions.", "The distance to the next band is the least at one k-point, among the states within 0.1 eV of the edge.", "A density-of-states mass gives the effective density of states at 300 K, and can lie under the conductivity mass where a band isn't parabolic.", "Values are capped at 50 mₑ. A heavier mass is only rough, and the interpolation's noise can make it far too light.", "In reality an actinide's 5f bands are much changed by spin–orbit coupling and by correlation, which are left out, so the figures for any edge that is made of them are only a rough guide.", "Coordinates of k are in the reciprocal axes of the conventional cell.", "The remaining notes are on the crystal's structure and ground state.", "Where empty 5f levels set the gap, that in r²SCAN can be far narrower than a hybrid functional's, and we haven't tested it against measurement.", "With spin–orbit coupling a gap in r²SCAN is usually too narrow, so it needn't be nearer the real one than the gap without."], "caution": "Some of these results are doubtful; see the notes after them.", "values": {"electron_mass_mₑ": "over 50", "electron_masses_by_direction_mₑ": {"at 2° from [10−1]": "over 50", "at 8° from [101]": "over 50", "along b": "over 50"}, "electron_density_of_states_mass_mₑ": 39, "effective_density_of_conduction_states_at_300_K_per_cm3": 6.1e+21, "conduction_bottom_at": "zone-boundary point k = (0, 1, 0.5)", "distance_to_the_next_conduction_band_eV": 0.9, "hole_mass_mₑ": 6.3, "hole_masses_by_direction_mₑ": {"along b": 4.0, "at 5° from the normal to the bc plane": 6.0, "at 5° from c": 17}, "hole_density_of_states_mass_mₑ": 11, "effective_density_of_valence_states_at_300_K_per_cm3": 9.4e+20, "valence_top_at": "zone-boundary point k = (0.5, 0.5, −0.5)", "distance_to_the_next_valence_band_eV": 0.01}, "structure": {"cell": {"a": 7.01, "b": 12.246, "c": 6.375, "beta": 112.76}, "sites": [["Cs", "4g", 0, 0.1693, 0], ["K", "2c", 0, 0, 0.5], ["K", "4h", 0, 0.3495, 0.5], ["Np", "2b", 0, 0.5, 0], ["O", "4i", 0.326, 0, 0.189], ["O", "8j", 0.1847, 0.3832, 0.209]], "relaxed_in": "r²SCAN", "starting_structure": "a calculated one from the Alexandria database"}, "ground_state": {"method": "r²SCAN", "program": "dft", "energy_above_hull_meV_per_atom": 30, "magnetic_order": "none"}, "notes_on_the_results": {"notes": ["The conduction band comes within 0.02 eV of its bottom at the zone-boundary point k = (0.5, 0.5, −0.5) too.", "Electrons, whose edge lies at the zone-boundary point k = (0, 1, 0.5): 570 mₑ at 2° from [10−1], 860 at 8° from [101] and 2500 along b, with a harmonic mean of 900. Their band comes within 0.02 eV of that edge at the zone-boundary point k = (0.5, 0.5, −0.5), where the gap counts as direct. Their density-of-states mass, with all bands and valleys, is 39.1 mₑ. At the edge's own wavevector, the next band lies 0.97 eV higher. Among the states within 0.1 eV of the edge, that vertical distance falls to about 0.90 eV.", "With spin–orbit coupling the valence top is at Γ, so the holes' masses may differ from these.", "The gap of these bands, 1.58 eV, is well under HSE06's with spin–orbit coupling, 2.93, so their edges may be other states than the real ones, or have other shapes."], "on_the_method": {"known_error": "We have no test on bands as narrow as its electrons' and holes', whose masses depend strongly on the functional, and whose real carriers often hop as small polarons."}}, "run_times": {"this_property": ["r²SCAN single point with band energies, 5 runs (12 atoms, 36 k-points): from 4 s (bands at 76 k-points) to 35 s (bands at 320 k-points) on 16 vCPUs, summing to 1.7 min.", "r²SCAN single point with band energies (12 atoms, 36 k-points, bands at 1 k-point): 21 s on 4 vCPUs (Intel Xeon).", "BoltzTraP2, band interpolation and Boltzmann transport (12 atoms, 7 bands, 420 irreducible k-points): 7 s on 4 vCPUs (AMD EPYC).", "Together these used 29 vCPU-minutes."]}}